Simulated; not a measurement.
{"step": "CH3CH(CH3)OH* → CH3CH(CH3)O* + H*", "covered_by": "N(CH3)2*, 5 in the cell, or 4.5 a nm²", "face": "Mo(110)", "about": "Part of a network of reactions for the thermal atomic layer deposition of Mo on itself. The slab was cut from the crystal at rev-vdW-DF2's lattice (a = 3.149 Å), and is 6.7 Å thick, with its lowest 50% of atoms held. In rev-vdW-DF2's tests of this slab with Cl, CO and an adatom, a finer k-mesh than the energies' moved an energy of adsorption by up to 0.03 eV (1.5%), a wider cell (where the site was the same) by 0.02 eV (0.8%), and more held layers by 0.02 eV (0.9%), where the percentages are of those energies' mean size. ", "method": "Plane-wave PAW DFT in our DFT code. rev-vdW-DF2 made the structures and vibrations, from starts that learned potentials proposed, and r²SCAN+rVV10, optB88-vdW and RPBE are single points on those structures. optB88-vdW is close kin to rev-vdW-DF2, so their agreement shows little. RPBE has no dispersion, so it binds large fragments too weakly, to the slab and to each other. A star marks what is adsorbed. Energies are electronic, with no zero-point energy unless they say so. PET-MAD ran with D3 dispersion. The slab is Mo64, with its lowest 32 atoms held, in a cell of 1.12 nm² by 25 Å, with a dipole correction. Its k-mesh is 2×2 shifted for structures and 3×3 for energies, which are extrapolated from a Gaussian smearing of 0.2 eV. Each energy had a search for lower electronic states. rev-vdW-DF2's also tested for a magnet, and the other methods have spin only where it found one. In a bond or a structure the slab's atoms are marked (s) and the layer's (l), and z is from the slab's highest atom under the layer alone. Atoms count as bonded within 1.22 times the sum of their covalent radii plus 0.1 Å, and hollows of different stacking aren't told apart. Wavenumbers are with the slab held still, so by the reduced mass the stretch of a bond to one of its atoms is too low, by up to about half where that atom is much the lighter. The layer is held still too, so the stretch of a heavy atom's bond to one of its light atoms can be several times too low. The layer's copies are spectators, and whatever the equation names is added to them. Every structure has that same count, which stay whole on the slab but are arranged anew, and its energy is taken against the layer alone, as its own search arranged it, which needn't be the lowest way. What is added can squeeze the spectators into the rest of a small cell, which can cost more than on a wide face at this coverage. Only a metal atom that is added, bare or in a complex, may bond to spectators, and not if one of its ligands is their like. Any other bond to one counts as another species, and so as another step. Whether such a layer would form, or last at a process's temperature, isn't tested here. Each reactant and product is at its lowest found, in a cell of its own with the whole layer.", "the_layer_alone_in_rev-vdW-DF2": {"copies_by_their_bonds": {"N to 2 Mo": 3, "H to 1 Mo; N to 2 Mo": 2}}, "search": "The learned potential PET-MAD began 18 scans and 40 guesses with the bonds half made, tried tops in 96 further arrangements of the spectators, and refined the lowest. DFT tried 3 of its lowest paths, and a lower one may exist. Moves between sites, of the spectators too, are taken to be faster than the step.", "known_errors": ["Against 15 barriers of small molecules on Ru, Rh, Ir and NiAl, derived from measurements (three are those of functionals that match molecular beams, one of them RPBE), the mean absolute error was 0.41 eV (46% of the mean size) in rev-vdW-DF2, 0.50 (55%) in r²SCAN+rVV10, 0.35 (39%) in optB88-vdW and 0.16 (18%) in RPBE. On average rev-vdW-DF2 put the 7 from the gas 0.56 eV (77%) too low, the 5 splittings on the surface 0.29 eV (31%) too low and the 3 recombinations 0.28 eV (22%) too high. In rev-vdW-DF2, 29 differences between them of over 0.2 eV (0.87 on average) were 58% off, and 86% had the right sign. So rev-vdW-DF2 missed our pass mark (0.2 eV and 25%, with differences under 50% off and 85% right in sign). RPBE met it. Trends between faces are barely tested. No measured case had a halogen, a precursor or a large ligand, or was on Mo or a silicide.", "That check is of clean faces. Among spectators only two values were checked, water's binding among O on Ru and CO's barrier to burning among O on Rh (with 0.44 of a layer, against the measured 0.5), and the mean absolute error was 0.18 eV (20% of the mean size) in rev-vdW-DF2, 0.33 (37%) in r²SCAN+rVV10, 0.18 (21%) in optB88-vdW and 0.27 (30%) in RPBE. These are too few for a pass.", "A lower arrangement may exist. A fragment that is no step's reactant has seldom had such a start.", "Of 161 random states and tops on covered faces, a search twice as long from another seed found one lower by over 0.1 eV for 29 (18%), by 1.12 eV at most, and only a higher one for 25. It found one for 1 of the 2 that had none.", "In 14 random cases with no spin in the narrower cells, VASP's r²SCAN+rVV10 gave the saddles' heights over their two ends within 0.008 eV of this program's on average (1.0% of their mean size), and 0.04 eV at worst."], "outcome": "The top is a saddle that was converged on DFT's forces, with a negative curvature along its mode. DFT relaxations from its two sides gave the structures before and after it. Those could stop at 0.05 eV/Å, so either may be a shelf and no true minimum.", "top_above_the_reactants_eV": {"covered": {"rev-vdW-DF2": 0.43, "r²SCAN+rVV10": 0.32, "optB88-vdW": 0.44, "RPBE": 1.64, "range": "1.32 eV, 187% of their mean size (0.12 eV without RPBE)"}, "clean": {"rev-vdW-DF2": 0.28, "r²SCAN+rVV10": 0.29, "optB88-vdW": 0.3, "RPBE": 0.37}}, "top_above_the_free_molecule_eV": {"covered": {"rev-vdW-DF2": 0.09, "r²SCAN+rVV10": -0.06, "optB88-vdW": -0.02, "RPBE": 1.81, "range": "1.87 eV, 378% of their mean size (0.15 eV without RPBE)", "signs": "differ"}, "clean": {"rev-vdW-DF2": -0.75, "r²SCAN+rVV10": -0.9, "optB88-vdW": -0.78, "RPBE": 0.24}}, "rise_of_the_top_from_the_clean_face_eV": {"rev-vdW-DF2": 0.84, "r²SCAN+rVV10": 0.85, "optB88-vdW": 0.76, "RPBE": 1.58, "range": "0.82 eV, 81% of their mean size (0.09 eV without RPBE)", "signs": "agree"}, "rates": {"about": "By transition-state theory, at kT/h over the highest in free energy of the top and the two sides, with no tunnelling, diffusion or count of equivalent paths. Where two fragments meet, a constant is per site, and is to be multiplied by both coverages. The adsorbate's atoms vibrate harmonically on a rigid slab, with imaginary modes and those under 50 cm⁻¹ raised to that, which understates the entropy of what is loosely bound. They leave out the layer's own vibrations and the entropy of its arrangements. The products apart have no energy here, so no rise to them is counted.", "°C": [200, 300, 400], "forward": {"rev-vdW-DF2_zero_point_change_to_the_top_eV": -0.15, "rev-vdW-DF2_prefactor_over_the_top_at_300_°C_per_s": "5.9e+10", "log10_rate_constant_per_s": {"rev-vdW-DF2": [7.9, 8.4, 8.7], "r²SCAN+rVV10": [9.0, 9.3, 9.5], "optB88-vdW": [7.7, 8.2, 8.6], "RPBE": [-5.1, -2.3, -0.4], "range": [14.1, 11.6, 9.9], "range_without_RPBE": [1.3, 1.1, 0.9]}}, "from_the_gas": {"about": "Of an ideal gas that is trapped at every collision, and then either leaves or takes this step, on 15 sites a nm². It assumes a free way to where the path begins, which may be a ready hole in the layer, so the real chance may be orders of magnitude lower.", "collisions_per_site_and_s_at_10_Pa": [10000.0, 9500.0, 8700.0], "log10_chance_per_collision_if_the_way_in_is_free": {"rev-vdW-DF2": [-5.0, -4.9, -4.8], "r²SCAN+rVV10": [-3.3, -3.5, -3.6], "optB88-vdW": [-3.8, -3.9, -3.9], "RPBE": [-23.3, -20.0, -17.7], "range": [20.0, 16.5, 14.1], "range_without_RPBE": [1.7, 1.4, 1.2]}}}, "in_rev-vdW-DF2": {"apart": {"CH3CH(CH3)OH*": "it lies clear of the slab", "H*": "H to 3 Mo"}, "along_the_path": {"before": {"eV_against_the_top_on_the_structures_mesh": -0.29, "parting_O11–H12_Å": 0.98, "bonded": "O to 1 Mo"}, "top": {"eV_against_the_top_on_the_structures_mesh": 0.0, "parting_O11–H12_Å": 1.19, "bonded": "O to 2 Mo; H to 1 Mo"}, "after": {"eV_against_the_top_on_the_structures_mesh": -1.45, "parting_O11–H12_Å": 2.62, "bonded": "O to 3 Mo; H to 3 Mo"}}, "at_the_top": {"bonds_to_the_slab_Å": {"O11–Mo(s)": [2.31, 2.49], "H12–Mo(s)": [2.1]}, "own_bonds_Å": {"C1–C5": 1.52, "C5–C7": 1.51, "C5–O11": 1.47, "O11–H12": 1.19}, "bader_charge_e": -0.4, "bader_charges_e": {"C1": 0.02, "C5": 0.44, "C7": 0.0, "O11": -1.07}, "work_function_eV": {"the_layer_alone": 3.07, "with_it": 2.9}, "wavenumbers_cm-1": "1156i 90 113 126 154 200 217 254 294 390 435 483 727 779 893 911 913 1086 1127 1153 1263 1311 1340 1360 1365 1417 1426 1439 1450 2919 2943 2987 2995 3007 3033 3053", "to_the_nearest_spectators_Å": ["H6–H(l) 1.73", "H10–H(l) 1.97", "H8–H(l) 2.01"], "structure_Å": "C1 0.00 0.00 4.08; H2 -1.08 -0.07 4.26; H3 0.39 -1.01 3.90; H4 0.47 0.40 4.99; C5 0.30 0.94 2.92; H6 1.38 0.99 2.74; C7 -0.20 2.34 3.22; H8 -1.27 2.35 3.46; H9 0.35 2.75 4.08; H10 -0.01 2.98 2.34; O11 -0.23 0.43 1.65; H12 -1.33 0.69 1.27; Mo(s) 0.63 -0.86 -0.30; Mo(s) -0.33 1.70 -0.28; H(l) 2.87 0.17 3.05; H(l) -1.01 4.59 1.80; H(l) -2.90 3.23 2.69"}}, "notes": ["CH3CH(CH3)OH* is bound differently on the clean face (O to 2 Mo), so the two faces' values are of unlike states.", "In RPBE the reactant lies above the free molecule at this structure, so barriers and rates from that state mean little there."], "doubts": ["The barrier to getting through the layer from the gas has no estimate here, and may be what limits this step."], "run_times": ["a search for a fragment's layers with the learned potential PET-MAD (136 atoms): 2,316 s on 16 vCPUs (AMD EPYC).", "anneals by molecular dynamics, and relaxations with a learned potential, and not DFT (109 atoms): 113 s on one shared H100.", "relaxations with a learned potential, and not DFT (109 atoms): 2 s on one shared H100.", "rev-vdW-DF2 relaxation of a slab in our DFT code, 5 runs (109 atoms): 74 to 290 s each on 16 vCPUs (AMD EPYC, Intel Xeon).", "rev-vdW-DF2 single point on a slab in our DFT code, with a search for lower electronic states, 3 runs (109 to 121 atoms): 50 to 463 s each on 16 vCPUs (AMD EPYC, Intel Xeon).", "a search for a fragment's poses with the learned potential PET-MAD (76 atoms): 435 s on 16 vCPUs (AMD EPYC).", "a search for a step's saddles with the learned potential PET-MAD, 2 runs (76 to 121 atoms): 920 to 2,578 s each on 16 vCPUs (AMD EPYC).", "a search for a fragment's poses among spectators with the learned potential PET-MAD (121 atoms): 799 s on 16 vCPUs (Intel Xeon).", "rev-vdW-DF2 search for a saddle and its ends in our DFT code, with the learned potential PET-MAD choosing the steps (121 atoms): 1,277 s on 16 vCPUs (Intel Xeon).", "r²SCAN+rVV10 single point on a slab in our DFT code, with a search for lower electronic states, 2 runs (109 to 121 atoms): 133 to 308 s each on 16 vCPUs (AMD EPYC, Intel Xeon).", "optB88-vdW single point on a slab in our DFT code, with a search for lower electronic states, 2 runs (109 to 121 atoms): 53 to 119 s each on 16 vCPUs (AMD EPYC, Intel Xeon).", "RPBE single point on a slab in our DFT code, with a search for lower electronic states, 2 runs (109 to 121 atoms): 45 to 46 s each on 16 vCPUs (AMD EPYC).", "rev-vdW-DF2 force constants of an adsorbate by finite differences in our DFT code, 2 runs (121 atoms): 575 to 1,434 s each on 16 vCPUs (AMD EPYC, Intel Xeon)."]}